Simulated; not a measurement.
{"formula": "InCrF6", "space_group": "C2/m", "property": "relaxed structure and formation energy", "method": {"name": "r²SCAN+U+rVV10 (U = 1 eV on Cr)", "program": "dft", "known_error": "On oxides and halides with a U in our tests, it missed measured formation enthalpies by 0.03 eV per atom and volumes by 2% on average; but in 131 F-rich crystals, r²SCAN+rVV10, mostly without a U, made every volume smaller than the measured one, by 6% on average. Its competing phases and elements may have used any of our builds. Put on one zero, their energies agreed within 0.13 meV per atom in nine of ten, but about one magnetic run in fifty ended in another state."}, "notes": ["A learned potential took the relaxation's first steps, and DFT finished it. No distortion of lower symmetry was looked for, except any that an order of spins or orbitals brings, so the crystal may be unstable against one.", "The hull is built from a list of measured and predicted phases of these elements, in the same method. Most of those were relaxed by a learned potential and then loosely by DFT, which in a few left the potential's cell as it was.", "The energies of the metals with a U, and of O₂, F₂ and Cl₂, each have a shift that is fitted to measured formation enthalpies.", "In our tests on fluorides of Cr and Co, the method favoured the metal's higher valence by about 0.2 eV per metal atom, which bears on the energy above the hull.", "A label such as F1 counts that element's sites, in the structure's order.", "The formation energy is relative to fcc In, Cr's fitted energy and F₂'s fitted energy.", "In our tests on five chlorides and bromides, the gap in r²SCAN with a U was up to 1.5 eV too narrow. We have tested no fluoride, whose gap may be several eV too narrow.", "r²SCAN+U+rVV10 can choose the wrong magnetic order, or give one to a crystal that really has none."], "caution": "Some of these results are doubtful; see the notes after them.", "structure": {"cell": {"a": 5.073, "b": 8.087, "c": 5.015, "beta": 102.94}, "sites": [["In", "2a", 0, 0, 0], ["Cr", "2d", 0, 0.5, 0.5], ["F", "4i", 0.2416, 0, 0.7208], ["F", "8j", 0.2192, 0.345, 0.7449]], "relaxed_in": "r²SCAN+U+rVV10 (U = 1 eV on Cr)", "before_relaxation": {"source": "a calculated one from the Alexandria database", "space_group": "C2/m", "cell": {"a": 5.167, "b": 8.708, "c": 5.134, "beta": 103.1}, "sites": [["In", "2a", 0, 0, 0], ["Cr", "2d", 0, 0.5, 0.5], ["F", "4i", 0.25, 0, 0.7304], ["F", "8j", 0.2267, 0.3539, 0.7407]]}}, "values": {"formation_energy_eV_per_atom": -2.866, "energy_above_hull_meV_per_atom": 66, "band_gap_eV": 3.59, "gap_is_direct": false, "least_direct_gap_eV": 3.61, "density_g_per_cm3": 4.65, "volume_Å3_per_atom": 12.53, "magnetic_order": "ferromagnetic", "kind_of_order_is_decided_in_this_method": false, "net_moment_μB_per_formula_unit": 3.0, "dimensions_of_bonding": 2, "is_polar": false, "nearest_neighbours_Å": {"Cr–F": 1.9, "In–F": 2.06}, "neighbours": {"In": "6 F (2 at 2.06 and 4 at 2.10 Å) [InF₆ octahedron, angles 73 to 107°]", "Cr": "6 F (2 at 1.90 and 4 at 1.92 Å) [CrF₆ octahedron, angles 81 to 99°]", "F1": "1 Cr at 1.90 Å and 1 In at 2.06 Å (Cr–F–In 173°)", "F2": "1 Cr at 1.92 Å and 1 In at 2.10 Å (Cr–F–In 102°)"}, "shortest_distances_of_other_pairs_Å": {"In–Cr": 3.14}, "lowest_mixture_of_other_formulas": [{"formula": "CrF3", "space_group": "R-3c", "share_of_atoms": 0.5, "formation_energy_eV_per_atom": -3.045, "structure_is_from": "the Materials Project"}, {"formula": "InF3", "space_group": "Pnma", "share_of_atoms": 0.5, "formation_energy_eV_per_atom": -2.819, "structure_is_by_analogy": true}], "energy_above_that_mixture_meV_per_atom": 66}, "notes_on_the_results": {"notes": ["The lowest orders that were compared lie within 1 meV per magnetic atom of each other, so in this method the crystal would order only below about 10 K, if at all, unless other pairs of spins couple more strongly.", "Through its 6 F, In shares edges with 2 Cr, and corners with 2 Cr. Through its 6 F, Cr shares edges with 2 In, and corners with 2 In.", "The strongest bonds, judged by their lengths, form layers, and the shortest contact between those is F–F at 2.80 Å.", "Another structure of this formula, one from Alexandria in space group R-3, lies 65 meV per atom below the crystal. That structure has a formation energy of −2.931 eV per atom and 12.5 Å³ per atom, and is listed with 8 atoms in its primitive cell. On its own mesh of k-points, that structure's gap is 3.6 eV in r²SCAN+U+rVV10 (a full calculation may find another magnetic order, and a gap that differs by about 1 eV).", "The InF₃ in the mixture lies 9 meV per atom below a measured form, which is in space group R-3c (COD 1535574).", "The magnetic order is undecided, since the lowest states are too close to rank with confidence.", "Occupations of the d shells' natural orbitals, out of 1 for each spin, with U = 1 eV on Cr: Cr, majority 0.98 × 2, 0.97, 0.24 × 2 and minority 0.20, 0.19, 0.09, 0.08, 0.07.", "The band gap is indirect, from the zone-boundary point k = (0, 1, 0) to a point near k = (0.47, 0, −0.47). Both edges of the gap belong to the majority spin. The least direct gap within one spin lies at a point near k = (0.47, 0, −0.48). Here k is in the reciprocal axes of the conventional cell."]}, "run_times": {"relaxation_and_ground_state": ["The learned potential PET-OMat, first guess at the structure, which DFT may not use (8 atoms): 8 s on 4 vCPUs (AMD EPYC).", "r²SCAN+U+rVV10 single point, 10 runs: from 5 s (8 atoms, 90 k-points, spin-polarised) to 13 s (16 atoms, 48 k-points, spin-polarised, light settings) on 4 vCPUs (AMD EPYC), summing to 98 s.", "r²SCAN+U+rVV10 single point, 8 runs (spin-polarised, light settings): from 7 s (16 atoms, 48 k-points) to 11 s (16 atoms, 120 k-points) on 16 vCPUs (AMD EPYC), summing to 69 s.", "r²SCAN+U+rVV10 relaxation, 8 runs (spin-polarised): from 6 s (8 atoms, 96 k-points, 2 steps) to 33 s (32 atoms, 128 k-points, 2 steps) on 16 vCPUs (AMD EPYC), summing to 1.9 min.", "r²SCAN+U+rVV10 single point with band energies, 2 runs (8 atoms, 8×8×8 k-mesh, spin-polarised): 10 s (bands at 23 k-points) and 11 s (bands at 150 k-points) on 16 vCPUs (AMD EPYC).", "Together these used 61 vCPU-minutes."]}}